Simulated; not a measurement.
{"formula": "InCrTe3", "space_group": "P2_1/m", "property": "altermagnetism and spin splitting", "method": {"name": "r²SCAN+rVV10", "program": "dft", "known_error": "Its classing of a given order agreed with a second analysis for all 137 antiferromagnets in our tests, so it is as sure as the calculated order and structure."}, "notes": ["The values leave out spin–orbit coupling.", "The remaining notes are on the crystal's structure and ground state.", "r²SCAN+rVV10 can give a metal moments that are too large, or that the real one lacks, and can choose the wrong order."], "values": {"is_altermagnet": false, "largest_spin_moment_within_a_sphere_μB": 3.2}, "structure": {"cell": {"a": 7.299, "b": 4.098, "c": 9.754, "beta": 90.71}, "sites": [["In", "2e", 0.0962, 0.25, 0.2737], ["Cr", "2e", 0.4176, 0.25, 0.6647], ["Te", "2e", 0.1222, 0.25, 0.8379], ["Te", "2e", 0.4525, 0.25, 0.1736], ["Te", "2e", 0.7254, 0.25, 0.502]], "relaxed_in": "r²SCAN+rVV10", "starting_structure": "a calculated one from the Alexandria database"}, "ground_state": {"method": "r²SCAN+rVV10", "program": "dft", "energy_above_hull_meV_per_atom": 66, "magnetic_order": "antiferromagnetic"}, "notes_on_the_results": {"notes": ["In the calculated order, spins are parallel out to 7.05 Å, and opposed in all of the Cr–Cr pairs at 7.16 Å and in all at 7.30 Å. The real crystal's pattern can be another.", "It isn't an altermagnet, since a translation takes one spin's atoms to the other's, which makes the two spins' bands the same at every k-point. None of the orders that were searched is one.", "The remaining notes are on the crystal's structure and ground state.", "Spin–orbit coupling takes the ground state's density of states at the Fermi level from 0.16 to 0.23 per eV per atom."]}}